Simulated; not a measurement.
{"material": "A free film of monoclinic (P2₁/c) ZrO2 with (011) faces, 8 layers of cations thick, at its crystal's own lattice, with 1 × (H2O taken up) on each face of the cell", "series": ["A free film of monoclinic (P2₁/c) ZrO2 with (011) faces, 8 layers of cations thick, at its crystal's own lattice, with both faces ended alike. What changes is the ending.", "A free film of a compound in the phase monoclinic (P2₁/c) with (011) faces, 8 layers of cations thick, at its crystal's own lattice, with 1 × (H2O taken up) on each face of the cell. What changes is the compound.", "A free film of monoclinic (P2₁/c) ZrO2 with (011) faces, 8 layers of cations thick, at its crystal's own lattice, with n × (H2O taken up) on each face of the cell. What changes is the number n.", "A free film of ZrO2 with faces that come from the fluorite cube's {110}, 8 layers of cations thick, at its crystal's own lattice, with 1 × (H2O taken up) on each face of the cell. What changes is the phase and its face."], "method": "Plane-wave PAW DFT in VASP 6.6.1, with static nuclei and a 600 eV cutoff, on a neutral periodic film of Zr16O34H4 with 14 Å of vacuum and a dipole correction. It was cut from the crystal's r²SCAN+rVV10 structure (indexed on a cell of 5.130, 5.234 and 5.291 Å at 90.0°, 99.1° and 90.0°), with a face of 5.130 × 7.442 Å at 83.5°. Energies are on a 3×1 k-mesh that is shifted off Γ. Levels are on a 2×2 one with Γ, which can miss a band's edge, and so are HSE06's energies, as differences from r²SCAN+rVV10's. One-shot HSE06 is HSE06's energy and levels on r²SCAN+rVV10's orbitals, without self-consistency. There is no vibrational energy, substrate or electrode. The learned potential PET-MAD, with an electrostatic term of ours, relaxed 453 arrangements of a face on 1 cut of the crystal, with the inside held, and then 47 whole films. With its steps, r²SCAN+rVV10 relaxed 3 structures, and this is the lowest that keeps the phase. The others ended +0.00 and +0.00 eV from it. No larger cell was searched, and no other phase unless the film fell into it. Every atom was free, with no symmetry. The other functionals' values are single points on that structure and on its crystal's. By our own marks, a film keeps its phase if at most a twentieth of its middle layers' bonds break, as few are new, and as vectors they lie within 0.42 Å of the crystal's on average. A bond that moves by over 1.2 Å counts as broken.", "known_errors": ["r²SCAN+rVV10's adsorption energies of water, with no vibrations, against 10 heats measured on oxides' powders: 39% off on average (our mark is 25%), and 10 are too large in size; the changes between them are 59% off (mark 50%), and 26 of 33 go the right way. This missed our marks.", "r²SCAN+rVV10's adsorption energies of water and ammonia, with no vibrations, against 6 from thermal desorption off single faces of TiO2 and MgO: 24% off on average (our mark is 25%), and 5 are too large in size; the changes between them are 40% off (mark 50%), and 6 of 6 go the right way. This met our marks.", "r²SCAN+rVV10's surface energies with water, against 7 measured on powders: 62% off on average (our mark is 25%), and 0 are too large in size; the changes between them are 92% off (mark 50%), and 13 of 17 go the right way. This missed our marks.", "The crystals' ionisation energies in HSE06, one-shot or self-consistent, against 9 from photoemission on oxides and GaN: 7% off on average (our mark is 10%), and 3 are too large in size; the changes between them are 71% off (mark 50%), and 24 of 27 go the right way. This missed our marks.", "A search with twice the effort, from another seed, found a lower form, by over 0.02 J/m², in 3 of 34 films with an ending or moved ions that keep their phase. The largest gain was 0.09 J/m², or 8% of their mean surface energy.", "The records give the forms so found, but a film with no such start may have missed as much.", "With hydrogen on the faces, the levels depend on which of several nearly tied arrangements is lowest. In 33 of our first 94 watered films with several forms, those within 0.1 eV of each other differed by over 0.5 eV in the vacuum's step, and by up to 1.9 eV, or 30% of an ionisation energy.", "In PBEsol, Quantum ESPRESSO's energies for each area differ from VASP's by 1.1% on average, in 82 of our bare films.", "On average over the 319 of our bare ZrO2 films that had both, one-shot HSE06 differs from self-consistent HSE06 by 0.2% in the energy for each area, +0.05 eV (+0.6%) in the ionisation energy and +0.12 eV (+2.4%) in the gap."], "thickness_at_the_crystal's_density_nm": 1.48, "r²SCAN+rVV10_phase": "Of the 78 bonds that its middle has as cut, it has broken 0, and it has made 0 new. As vectors they lie 0.08 Å from the crystal's. The coordination there is 6.7. So it keeps its phase.", "energies": {"about": "The film's energy over that of its crystal and the gases, for the area of its two faces, so it's their mean. The cell takes up 2 H2O, as free molecules at 0 K.", "surface_energy_J_per_m2": {"r²SCAN+rVV10": 0.866, "r²SCAN": 0.693, "PBEsol": 0.653, "LDA": 0.726, "one-shot HSE06": 0.613, "spread_as_percent_of_the_main_value": 29}, "the_compound's_usual_phase": "monoclinic (P2₁/c)", "the_film's_energy_over_that_phase's_crystal_and_the_gases_meV_per_cation": {"r²SCAN+rVV10": 256.3, "r²SCAN": 205.1, "PBEsol": 193.3, "LDA": 215.0, "one-shot HSE06": 181.5}, "coverage": "2.64 × (H2O taken up) per nm²", "energy_of_the_change_from_the_bare_film_eV": {"for": "each (H2O taken up)", "r²SCAN+rVV10": -2.215, "r²SCAN": -2.121, "PBEsol": -1.982, "LDA": -2.279, "one-shot HSE06": -2.066, "methods_agree_on_the_sign": "yes"}}, "r²SCAN+rVV10_stress": {"about": "The film's stress beyond its crystal's, as the mean of its two faces. It's positive where a face would shrink, and x is along the cell's first axis.", "surface_stress_N_per_m": {"xx": -1.8, "yy": 1.62, "xy": 0.11}}, "levels_eV": {"the_top's_vacuum_over_the_bottom's": {"r²SCAN+rVV10": 0.0, "r²SCAN": 0.0, "PBEsol": 0.0, "LDA": 0.0}, "about_the_edges": "Against the vacuum beside each face. The film's own edges are its last filled and first empty levels, wherever in the film they lie. The crystal's edges are those of the bulk, placed by the mean potential at the middle layers' cations, so they leave out surface states and confinement.", "the_film's_own_edges": {"r²SCAN+rVV10": {"top": {"ionisation_energy": 6.18, "electron_affinity": 1.9}, "bottom": {"ionisation_energy": 6.18, "electron_affinity": 1.9}, "gap": 4.28}, "one-shot HSE06": {"top": {"ionisation_energy": 6.92, "electron_affinity": 1.46}, "bottom": {"ionisation_energy": 6.92, "electron_affinity": 1.46}, "gap": 5.46}}, "the_crystal's_edges": {"r²SCAN+rVV10": {"top": {"ionisation_energy": 6.16, "electron_affinity": 2.02}, "bottom": {"ionisation_energy": 6.16, "electron_affinity": 2.02}, "gap": 4.15}, "one-shot HSE06": {"top": {"ionisation_energy": 6.89, "electron_affinity": 1.58}, "bottom": {"ionisation_energy": 6.89, "electron_affinity": 1.58}, "gap": 5.31}}, "change_in_the_crystal's_ionisation_energy_from_the_bare_film_as_the_faces'_mean": {"r²SCAN+rVV10": -0.13, "one-shot HSE06": -0.13, "methods_agree_on_the_sign": "yes"}}, "r²SCAN+rVV10_structure": {"about": "Coordinations are Hoppe's effective ones, with their weighted bond lengths. An anion's charge is Bader's, with its hydrogens'. A face's anions are those down to 1.2 Å under its outer layer of cations.", "space_group_within_0.05_A": "P-1", "its_cut_leaves_two_like_faces": true, "the_crystal": {"coordination": 6.7, "bond_A": 2.143, "bader_charge_e": 2.67, "anions": ["4 O on 3 cations at 2.10 Å, -1.31 e", "4 O on 4 cations at 2.21 Å, -1.36 e"]}, "layers_of_cations_from_the_top": {"coordination": [5.8, 6.6, 6.8, 6.7, 6.7, 6.8, 6.6, 5.8], "bond_A": [2.099, 2.14, 2.14, 2.14, 2.141, 2.14, 2.14, 2.099], "bader_charge_e": [2.66, 2.67, 2.68, 2.67, 2.67, 2.68, 2.67, 2.66]}, "spacings_between_them_A": [1.426, 2.207, 1.532, 2.165, 1.533, 2.207, 1.426], "their_changes_from_the_crystal's_percent": [-8.1, 2.9, -1.2, 0.9, -1.2, 2.9, -8.1], "each_face's_anions_and_any_foreign_ones_inside": {"top": ["4 O on 3 cations at 2.12 Å, -1.32 e", "1 OH on 1 cation at 1.96 Å, -0.67 e", "1 OH on 2 cations at 2.22 Å, -0.69 e"], "bottom": ["4 O on 3 cations at 2.12 Å, -1.32 e", "1 OH on 1 cation at 1.96 Å, -0.67 e", "1 OH on 2 cations at 2.22 Å, -0.69 e"]}, "cell_A": [[5.13, 0.0, 0.0], [0.84, 7.395, 0.0], [0.0, 0.0, 32.5]], "fractional_positions": {"H": "0.5738 0.8981 0.7843; 0.2671 0.6013 0.7318; 0.6654 0.9138 0.2682; 0.3611 0.6216 0.2157", "O": "0.5196 0.9009 0.7562; 0.2746 0.5025 0.7125; 0.8503 0.1275 0.6998; 0.7702 0.6336 0.6950; 0.3887 0.1638 0.6765; 0.2708 0.8380 0.6712; 0.9213 0.3649 0.6421; 0.8174 0.8826 0.6389; 0.4327 0.4789 0.6345; 0.3321 0.0122 0.5945; 0.9538 0.6235 0.5890; 0.8531 0.1432 0.5836; 0.4901 0.6659 0.5596; 0.3601 0.3435 0.5544; 0.9958 0.8669 0.5301; 0.8968 0.3892 0.5251; 0.5182 0.9955 0.5201; 0.4155 0.5199 0.4799; 0.0367 0.1261 0.4749; 0.9379 0.6484 0.4699; 0.5735 0.1719 0.4456; 0.4436 0.8494 0.4404; 0.0806 0.3724 0.4164; 0.9798 0.8919 0.4110; 0.6014 0.5030 0.4055; 0.5010 0.0370 0.3655; 0.1163 0.6330 0.3611; 0.0122 0.1509 0.3579; 0.6624 0.6778 0.3289; 0.5452 0.3520 0.3234; 0.1632 0.8822 0.3050; 0.0833 0.3884 0.3001; 0.6586 0.0128 0.2874; 0.4148 0.6156 0.2438", "Zr": "0.6039 0.9165 0.6976; 0.6210 0.3730 0.6869; 0.0742 0.6272 0.6529; 0.0843 0.0872 0.6438; 0.6826 0.4200 0.5848; 0.6880 0.8793 0.5761; 0.1634 0.1308 0.5383; 0.1695 0.5906 0.5283; 0.7642 0.9245 0.4717; 0.7702 0.3847 0.4617; 0.2457 0.6359 0.4239; 0.2510 0.0955 0.4152; 0.8493 0.4286 0.3562; 0.8594 0.8885 0.3471; 0.3126 0.1429 0.3131; 0.3297 0.5993 0.3024"}}, "run_times": ["a crystal's r²SCAN+rVV10 relaxation in VASP, with steps from PET-MAD (12 atoms): 274 s on 16 vCPUs (AMD EPYC).", "a search of the faces with the learned potential PET-MAD, 5 runs (48 to 54 atoms): 86 to 340 s each on 16 vCPUs (AMD EPYC, Intel Xeon).", "a film's r²SCAN+rVV10 relaxation in VASP, with steps from PET-MAD, 4 runs (48 to 54 atoms): 653 to 1,292 s each on 16 vCPUs (AMD EPYC).", "relaxations with the learned potential PET-MAD, 3 runs (48 to 54 atoms): 33 to 54 s each on 8 vCPUs (AMD EPYC, Intel Xeon).", "a film's single points in VASP, in r²SCAN+rVV10, r²SCAN, PBEsol and the LDA, with Bader's charges by critic2, 2 runs (48 to 54 atoms): 1,017 to 1,528 s each on 16 vCPUs (AMD EPYC).", "a film's one-shot HSE06 single point in VASP, after one in r²SCAN+rVV10, 2 runs (48 to 54 atoms): 877 to 1,184 s each on 16 vCPUs (AMD EPYC).", "a crystal's single points in VASP, in r²SCAN+rVV10, r²SCAN, PBEsol and the LDA, with Bader's charges by critic2 (12 atoms): 224 s on 8 vCPUs (AMD EPYC).", "a crystal's one-shot HSE06 single point in VASP, after one in r²SCAN+rVV10, 2 runs (12 atoms): 176 to 197 s each on 8 vCPUs (AMD EPYC).", "a crystal's single points in VASP, in r²SCAN+rVV10, r²SCAN, PBEsol and the LDA, with Bader's charges by critic2 (12 atoms): 179 s on 16 vCPUs (AMD EPYC).", "a film's HSE06 single point in VASP, after one in r²SCAN+rVV10 (48 atoms): 4,345 s on 32 vCPUs (AMD EPYC).", "a crystal's HSE06 single point in VASP, after one in r²SCAN+rVV10 (12 atoms): 1,175 s on 32 vCPUs (AMD EPYC).", "a molecule's r²SCAN+rVV10 relaxation in VASP, and its single points in the other functionals (3 atoms): 457 s on 16 vCPUs (AMD EPYC)."]}